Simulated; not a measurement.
{"formula": "Ba5Ga2Si2", "space_group": "Ima2", "property": "Bader charges", "method": {"name": "r²SCAN, with Bader's analysis of the density", "program": "our DFT code", "known_error": "In our tests on over 100 crystals, our DFT code's and VASP's mean charges of an element differed by 0.01 e in the median, and by about 0.3 e at most, in perchlorates, where our DFT code's match a calculation with all the electrons."}, "notes": ["Sites are numbered by element in the order of the structure's list, and are given only where an element's atoms differ by 0.05 e or more.", "A Bader charge is not an oxidation state: in a salt it's usually smaller, and in an alloy it also counts how the atoms share the space.", "Our own script averages the atoms' charges, and gives any maximum of the density on a bond between two like atoms of a non-metal or metalloid to those atoms."], "caution": "Some of these results are doubtful; see the notes after them.", "values": {"mean_charges_e": null}, "structure": {"cell": {"a": 18.287, "b": 10.133, "c": 7.113}, "sites": [["Ba", "4b", 0.25, 0.0608, 0], ["Ba", "8c", 0.0804, 0.2121, 0.3501], ["Ba", "8c", 0.1307, 0.6308, 0.0001], ["Ga", "8c", 0.0641, 0.549, 0.5395], ["Si", "4a", 0, 0, 0.7347], ["Si", "4b", 0.25, 0.1136, 0.5326]], "relaxed_in": "r²SCAN", "starting_structure": "a calculated one from the Alexandria database"}, "ground_state": {"method": "r²SCAN", "program": "our DFT code", "energy_above_hull_meV_per_atom": 111, "magnetic_order": "ferromagnetic", "kind_of_order_is_decided_in_this_method": false}, "notes_on_the_results": {"notes": ["A run for this analysis departs from the ground state's: a moment differs by 0.21 μB. So one of the two isn't converged, or they are in different states. For that reason its figures, which follow, don't count as the crystal's values.", "Bader charges, in e, as each element's mean: Ba +1.07, Ga −1.00 and Si −1.67.", "Where an element's atoms differ, their charges by site are: Si1 −1.36 and Si2 −1.98.", "The atoms' regions have mean volumes, in Å³, of: Ba 33.9, Ga 37.0 and Si 43.0.", "The remaining notes are on the crystal's structure and ground state.", "The magnetic order is undecided, since the lowest states are too close to rank with confidence. DFT often gives a metal weak moments that the real one lacks, so this one's may not be real."]}, "run_times": {"this_property": ["Our DFT code, r²SCAN single point with Bader charges, 2 runs (18 atoms, 135 k-points, spin-polarised): 4.5 min each on 16 vCPUs (Intel Xeon)."]}}